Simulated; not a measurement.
{"material": "MoSe₂ on Bi₂Te₃", "family": "stacked monolayers of unlike semiconductors", "design": {"first": "Bi2Te3", "second": "MoSe2"}, "what": "The band offsets of one monolayer on another. The barrier for an electron is the second sheet's conduction edge less the first's, and for a hole the first's valence edge less the second's. Where a sheet's two faces are of different elements, the one named last faces the other sheet. A polar sheet's free structure may be given either way up. No sheet's stability was tested. Structures are Cartesian, in Å.", "method": "The programs are VASP 6.6.1 (our patched build r9) and our DFT code, both without spin polarisation. Each free sheet is relaxed in r²SCAN+rVV10 in VASP, within its structure type, after a rough relaxation in PBEsol. Its band edges against the vacuum are from HSE06 in VASP, plus a shift by spin–orbit coupling. Its r²SCAN edges, which are given for comparison, are also VASP's, without the coupling. For Bi₂Te₃, the spin–orbit shift is the difference between HSE06's bands with and without the coupling, in our DFT code. That sheet's bands are then interpolated onto a finer k-mesh, with the help of r²SCAN's bands with the coupling, also from our DFT code. For MoSe₂, the spin–orbit shift is from r²SCAN in VASP. A slightly strained common cell gives the spacing, the binding and the dipole that joining makes, which is added to the offsets. The stack is relaxed in r²SCAN+rVV10 in VASP, with no dipole correction. Its binding and dipole are from single points in r²SCAN+rVV10 in our DFT code, with a dipole correction and without spin–orbit coupling. The common cell stands for a twisted or incommensurate stack, on which the spacing and binding depend. The sheets' mixing of states and screening of each other are left out, as are excitons, and an alloy is one ordered cell. The check against measurements used only VASP, with spin–orbit shifts from r²SCAN, so the steps in our DFT code are untested against measurement.", "check_against_measurements": {"summary": "No barrier for electrons was scored against a measurement in this family. Five between dichalcogenides of Mo, W or Pt were missed by 0.07 eV on average (Baranowski 2017, Li 2021, Catanzaro 2023, Zhao 2024, Zhang 2025). The one that was found for another sheet, from MoS₂ into BN, is converted from two measurements for holes that disagree (Xing 2020, Huberich 2026), and the calculation is 1.3 eV under their mean. The barrier for holes failed its check, mostly through doubtful measurements that it missed by up to 2.8 eV, as from WSe₂ into SnS₂ (Zribi 2019). It was 0.4 to 0.5 eV too small into BN from three dichalcogenides (Ulstrup 2019, Sushko 2020, Magorrian 2022), and 0.4 too large from MoSe₂ into PbI₂ (Xiao 2020). From WS₂ into GaS it is 0.97 eV, against 0.58 for stoichiometric GaS and 0.92 for a sulphur-poor film (Lu 2021). The least change below is a guess from those misses. No binding energy was checked.", "properties": {"barrier for electrons": {"bar": "unchecked", "least_change_taken_as_resolved": "0.6 eV"}}, "failed": {"barrier for holes": "an error in a change of 1.12 eV, against a bar of 0.35 and 1.07 for predicting no change, mostly through three doubtful measurements among nine"}}, "caution": "Some of these results are doubtful; see the notes after them.", "first": {"name": "Bi2Te3", "formula": "Bi2Te3", "structure_type": "five planes, like Bi₂Te₃", "edges_against_the_facing_vacuum_eV": {"r2SCAN": {"valence": -5.629, "conduction": -4.309}, "HSE06": {"valence": -5.79, "conduction": -4.307}, "HSE06_with_spin_orbit_shift": {"valence": -5.586, "conduction": -5.146}}, "edges_in_this_cell's_zone": ["0.28 Å⁻¹ from Γ", "Γ"], "gap_eV": 0.439, "least_direct_gap_eV": 0.609, "vacuum_rise_from_far_to_facing_side_eV": -0.0, "before_relaxing": {"symbols": ["Te", "Bi", "Te", "Bi", "Te"], "cell": [[4.5, 0.0, 0.0], [-2.25, 3.897114, 0.0], [0.0, 0.0, 20.0]], "positions": [[0.0, 0.0, 7.0], [0.0, 2.598076, 8.5], [2.25, 1.299038, 10.0], [0.0, 0.0, 11.5], [0.0, 2.598076, 13.0]]}, "relaxed": {"symbols": ["Te", "Bi", "Te", "Bi", "Te"], "cell": [[4.37051, 0.0, 0.0], [-2.185255, 3.784972, 0.0], [0.0, 0.0, 21.554565]], "positions": [[0.0, 0.0, 7.0], [-0.0, 2.523315, 8.7212], [2.185255, 1.261657, 10.777283], [-0.0, 0.0, 12.833365], [0.0, 2.523315, 14.554565]]}}, "second": {"name": "MoSe2", "formula": "MoSe2", "structure_type": "trigonal prisms, like MoS₂", "edges_against_the_facing_vacuum_eV": {"r2SCAN": {"valence": -5.551, "conduction": -3.987}, "HSE06": {"valence": -5.744, "conduction": -3.84}, "HSE06_with_spin_orbit_shift": {"valence": -5.643, "conduction": -3.849}}, "edges_in_this_cell's_zone": ["K", "K"], "gap_eV": 1.795, "least_direct_gap_eV": 1.795, "vacuum_rise_from_far_to_facing_side_eV": 0.0, "before_relaxing": {"symbols": ["Se", "Mo", "Se"], "cell": [[3.3536, 0.0, 0.0], [-1.6768, 2.904303, 0.0], [0.0, 0.0, 17.349461]], "positions": [[-0.0, 1.936202, 7.0], [0.0, 0.0, 8.674731], [-0.0, 1.936202, 10.349461]]}, "relaxed": {"symbols": ["Se", "Mo", "Se"], "cell": [[3.307754, 0.0, 0.0], [-1.653877, 2.864599, 0.0], [0.0, 0.0, 17.318361]], "positions": [[-0.0, 1.909733, 7.0], [-0.0, 0.0, 8.65918], [-0.0, 1.909733, 10.318361]]}}, "alignment": "type I, with both carriers lowest in Bi₂Te₃", "barriers_from_first_into_second_eV": {"electron": 1.306, "hole": 0.049}, "stack": {"principal_strains": [[0.0006, 0.0006], [-0.0006, -0.0006]], "spacing_A": 3.57, "rigid_binding_meV_per_A2": 15.08, "rise_of_second_sheet_by_the_dipole_eV": 0.009, "before_relaxing": {"symbols": ["Te", "Bi", "Te", "Bi", "Te", "Te", "Bi", "Te", "Bi", "Te", "Te", "Bi", "Te", "Bi", "Te", "Te", "Bi", "Te", "Bi", "Te", "Se", "Mo", "Se", "Se", "Mo", "Se", "Se", "Mo", "Se", "Se", "Mo", "Se", "Se", "Mo", "Se", "Se", "Mo", "Se", "Se", "Mo", "Se"], "cell": [[8.746259, 0.0, 0.0], [-4.373129, 7.574482, 0.0], [0.0, 0.0, 28.301926]], "positions": [[0.0, 0.0, 7.0], [0.0, 2.524828, 8.7212], [2.186565, 1.262413, 10.777283], [0.0, 0.0, 12.833365], [0.0, 2.524828, 14.554565], [-2.186565, 3.787241, 7.0], [-2.186565, 6.312068, 8.7212], [0.0, 5.049654, 10.777283], [-2.186565, 3.787241, 12.833365], [-2.186565, 6.312068, 14.554565], [4.373129, 0.0, 7.0], [4.373129, 2.524828, 8.7212], [6.559694, 1.262413, 10.777283], [4.373129, 0.0, 12.833365], [4.373129, 2.524828, 14.554565], [2.186565, 3.787241, 7.0], [2.186565, 6.312068, 8.7212], [4.373129, 5.049654, 10.777283], [2.186565, 3.787241, 12.833365], [2.186565, 6.312068, 14.554565], [4.683129, 2.694827, 21.301926], [5.307862, 4.498275, 19.642746], [4.683129, 2.694827, 17.983565], [0.934733, 7.023102, 21.301926], [5.932595, 1.252069, 19.642746], [0.934733, 7.023102, 17.983565], [1.559465, 3.776896, 21.301926], [2.184198, 5.580344, 19.642746], [1.559465, 3.776896, 17.983565], [2.184198, 0.530689, 21.301926], [2.808931, 2.334138, 19.642746], [2.184198, 0.530689, 17.983565], [-1.564198, 4.858965, 21.301926], [-0.939466, 6.662413, 19.642746], [-1.564198, 4.858965, 17.983565], [7.806793, 1.612758, 21.301926], [-0.314733, 3.416206, 19.642746], [7.806793, 1.612758, 17.983565], [4.058397, 5.941033, 21.301926], [0.31, 0.17, 19.642746], [4.058397, 5.941033, 17.983565]]}, "relaxed": {"symbols": ["Te", "Bi", "Te", "Bi", "Te", "Te", "Bi", "Te", "Bi", "Te", "Te", "Bi", "Te", "Bi", "Te", "Te", "Bi", "Te", "Bi", "Te", "Se", "Mo", "Se", "Se", "Mo", "Se", "Se", "Mo", "Se", "Se", "Mo", "Se", "Se", "Mo", "Se", "Se", "Mo", "Se", "Se", "Mo", "Se"], "cell": [[8.746259, 0.0, 0.0], [-4.373129, 7.574482, 0.0], [0.0, 0.0, 28.448591]], "positions": [[-0.000169, -2.2e-05, 7.0], [0.000326, 2.525002, 8.721164], [2.18627, 1.262283, 10.777975], [0.000404, -0.001142, 12.830576], [0.003597, 2.528517, 14.557866], [6.559472, 3.787083, 7.000051], [-2.187091, 6.311898, 8.72184], [-0.000655, 5.049276, 10.778048], [6.560472, 3.788849, 12.828127], [-2.188116, 6.312225, 14.559633], [4.373322, 0.0004, 7.000066], [4.37303, 2.524477, 8.720568], [6.55945, 1.261855, 10.778623], [4.37327, 0.000196, 12.828308], [4.369426, 2.522631, 14.547261], [2.186667, 3.787064, 7.000134], [2.186766, 6.312556, 8.720889], [4.374208, 5.050755, 10.77817], [2.185176, 3.786667, 12.827853], [2.188227, 6.310485, 14.558702], [4.682531, 2.695236, 21.448591], [5.308934, 4.499903, 19.789249], [4.687255, 2.696774, 18.14121], [0.933833, 7.021942, 21.446566], [5.932306, 1.250814, 19.791126], [0.929925, 7.025317, 18.124849], [1.559574, 3.777627, 21.445831], [2.184296, 5.581076, 19.783641], [1.5618, 3.778079, 18.1192], [2.184105, 0.530482, 21.445774], [2.808423, 2.3348, 19.787567], [2.184744, 0.533732, 18.121667], [-1.563253, 4.859005, 21.446017], [-0.940976, 6.662219, 19.784925], [-1.562831, 4.853399, 18.12351], [7.807083, 1.612271, 21.446832], [-0.313793, 3.414934, 19.785182], [7.8025, 1.610205, 18.127234], [4.058162, 5.941894, 21.446029], [0.310227, 0.169679, 19.784973], [4.059947, 5.940222, 18.120974]]}}, "notes_on_the_results": {"warnings": ["One barrier is too near zero for this method to settle the type of alignment."]}, "run_times": ["HSE06 bands of a free sheet in our DFT code, on 12×12 k-points (5 atoms): 51 s on 16 vCPUs (AMD EPYC).", "HSE06 bands of a free sheet with spin–orbit coupling in our DFT code, on 12×12 k-points (5 atoms): 3,155 s on 16 vCPUs (Intel Xeon).", "r²SCAN bands of a free sheet with spin–orbit coupling in our DFT code, on 24×24 k-points (5 atoms): 75 s on 16 vCPUs (Intel Xeon).", "single point in r²SCAN+rVV10, in our DFT code, 3 runs (20 to 41 atoms): 34 to 48 s each on 8 vCPUs (AMD EPYC, Intel Xeon)."]}